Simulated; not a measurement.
{"formula": "Ba6Mn5O15", "space_group": "R32", "property": "altermagnetism and spin splitting", "method": {"name": "r²SCAN+U (U = 1.7 eV on Mn)", "program": "dft", "known_error": "Its classing of a given order agreed with a second analysis for all 137 antiferromagnets in our tests, so it is as sure as the calculated order and structure."}, "notes": ["The remaining notes are on the crystal's structure and ground state.", "In our tests on oxides, the gap in r²SCAN with a U missed measured ones by 0.5 eV on average, and was about as often too wide as too narrow.", "r²SCAN+U can choose the wrong magnetic order, or give one to a crystal that really has none."], "structure": {"cell": {"a": 10.062, "c": 12.893}, "sites": [["Ba", "9d", 0.6467, 0, 0], ["Ba", "9e", 0.3325, 0, 0.5], ["Mn", "3a", 0, 0, 0], ["Mn", "6c", 0, 0, 0.2069], ["Mn", "6c", 0, 0, 0.4041], ["O", "9e", 0.8548, 0, 0.5], ["O", "18f", 0.007, 0.8532, 0.1257], ["O", "18f", 0.0072, 0.1516, 0.6861]], "relaxed_in": "r²SCAN+U (U = 1.7 eV on Mn)", "starting_structure": "a guess, made by putting other elements into another crystal's structure, and relaxing or resizing it with learned potentials"}, "values": {"is_altermagnet": false, "largest_spin_moment_within_a_sphere_μB": 4.19}, "ground_state": {"method": "r²SCAN+U", "program": "dft", "energy_above_hull_meV_per_atom": 1, "magnetic_order": "antiferromagnetic"}, "notes_on_the_results": {"notes": ["In the calculated order, spins are opposed in all of the Mn3–Mn3 pairs at 2.47 Å and in all of the Mn2–Mn3 pairs at 2.54 Å. An element's sites are numbered as they come in the structure. The real crystal's pattern can be another.", "It isn't an altermagnet, since a translation takes one spin's atoms to the other's, which makes the two spins' bands the same at every k-point. None of the orders that were searched is one."]}}